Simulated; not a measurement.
{"formula": "Sc2HfNi", "space_group": "Cmcm", "property": "optical response and colour of a metal", "method": {"name": "r²SCAN", "program": "dft", "known_error": "In our tests on 21 metals, its reflectance near 633 nm missed the measured one by 4 percentage points in the median, but by 19 to 28 in copper, TiN and AuAl₂, and in an earlier test by 38 in VN."}, "notes": ["The spectrum is that of independent particles, without local fields or spin–orbit coupling. The free electrons' damping isn't calculated, but taken as 0.1 eV. The transitions between bands are smeared by 0.1 eV, and their lifetimes, which would smooth peaks and dips, are left out.", "A reflectance is a flat surface's at normal incidence, and the colour is that of its mirror reflection in daylight. They and ε are means over polarisations. The film is free-standing and has that mean ε, and the sunlight is AM1.5G. The sphere is far smaller than the wavelength, and a value for a range is a mean over photon energy.", "The lowest plasmon is taken as the first energy at which ε₁ rises through zero with an ε₂ under 2, or under 5 if that zero is sharp. The strongest peak of energy loss can lie far higher."], "structure": {"cell": {"a": 3.255, "b": 11.141, "c": 8.817}, "sites": [["Sc", "8f", 0, 0.133, 0.0676], ["Hf", "4c", 0, 0.429, 0.25], ["Ni", "4c", 0, 0.7491, 0.25]], "relaxed_in": "r²SCAN", "starting_structure": "a calculated one from the Alexandria database"}, "values": {"unscreened_plasma_energy_of_free_electrons_eV": 2.59, "least_unscreened_plasma_energy_over_polarisations_eV": 1.97, "polarisation_of_plasmon_and_onset": "along a", "lowest_plasmon_eV": 7.74, "interband_onset_eV": null, "reflectance_percent": {"450 nm": 50, "550 nm": 51, "633 nm": 52, "650 nm": 53}, "permittivity_at_633_nm": {"ε1": -0.68, "ε2": 17}, "interband_ε2": {"0.5 eV": 58, "0.75 eV": 46, "1 eV": 32, "1.25 eV": 25, "1.5 eV": 24, "2 eV": 17, "3 eV": 12, "5 eV": 6.9}, "plasmonic_quality_−ε1/ε2_at_633_nm": 0.04, "colour_CIELAB": {"L*": 77, "a*": 0, "b*": 0, "C*": 0}, "sunlight_absorbed_by_an_opaque_piece_percent": 45, "daylight_through_a_10_nm_film_percent": 26, "width_of_hyperbolic_range_eV": 0.0, "absorption_of_a_small_sphere_in_water_um2_per_um3": {"400 to 700 nm": 17, "700 to 1350 nm": 5.6}, "mean_interband_ε2_from_800_to_2500_nm": 35}, "ground_state": {"method": "r²SCAN", "program": "dft", "energy_above_hull_meV_per_atom": 63, "magnetic_order": "none"}, "notes_on_the_results": {"notes": ["The free electrons' plasma energy is 2.59 eV (3.4 along a, 2.1 along b and 2.0 along c). The plasmon is given for light polarised along a, where the crystal conducts best. That polarisation's ε₁ first rises through zero at 1.02 eV, but with an ε₂ of 29 that is too damped to count as a plasmon. The lowest zero that is sharp, or has little loss, is the plasmon at 7.74 eV. By axis, the lowest plasmons are: 7.74 eV (a zero at 1.02 eV is too damped) along a, none under 8 eV (a zero at 0.22 eV is too damped) along b and none under 8 eV (a zero at 0.18 eV is too damped) along c.", "For light polarised along a, the ε₂ of the transitions between bands is already over 1 at 0.3 eV, the lowest energy that is looked at, so no onset is given. A clear window, in which it stays under 1 just above the plasmon, is looked for only where the plasmon lies under 5 eV.", "At 633 nm, by axis, ε is −3.1 + 22i along a, 2.3 + 14i along b and −1.2 + 16i along c. Depending on the polarisation, it reflects 58% along a, 46% along b and 51% along c, a contrast of 12 points.", "The absorption of a small sphere of it in water has no strong, clear peak between 0.5 and 5 eV, but rises to 78 μm² per μm³ by 5 eV. The sphere's plasmon needs ε₁ near −3.5 and a small ε₂.", "From 3.10 eV to 3.80 eV, ε₁ is negative for one polarisation and positive for another, and that is the widest of several such stretches. But to count as hyperbolic it has to be larger in size than ε₂ in both, and no such range is 0.05 eV wide. Within that stretch it comes nearest at 3.40 eV, where ε is −3.8 + 11i along a, 2.0 + 9.9i along b and 0.50 + 11i along c."]}, "run_times": {"this_property": ["r²SCAN single point with independent-particle optics (8 atoms, 432 k-points, 216-point k-mesh for the optics, 155 bands, k·p interpolation between the k-points): 2.2 min on 4 vCPUs (Intel Xeon)."]}}